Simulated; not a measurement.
{"formula": "ZnS", "space_group": "P3m1", "property": "orbital make-up of the electronic states", "method": {"name": "r²SCAN, with Löwdin's projections of the states", "program": "our DFT code", "known_error": "In our tests on 61 crystals, our DFT code and VASP agreed within 0.05 eV on a centre and 1 point on a share nine times in ten, but another choice of orbitals often changes a share by 10 to 60% of itself, and typically moves a centre by 0.1 eV, or by 0.3 for an early metal's d and 0.7 for a metal's p."}, "notes": ["Our DFT code projects the states on free atoms' orbitals, made orthogonal by Löwdin's method, and our own script averages over energy, so counts and shares are approximate.", "A shell's centre is the mean energy of the middle 80% of its filled states, over all its element's atoms, and its marks are the means around their 10% and 90% points. Its count includes its share of the bonds, so a formally empty shell has one too.", "In our tests against measurement (in arXiv:1505.05245 and arXiv:2007.11150), r²SCAN put the d states of Zn and Cd 1.6 to 3.2 eV too high.", "Energies are from the valence-band top, and states are counted down to −17 eV. A shell may have gaps between its marks, so its centre is a mean and needn't be a level. Weight in a distant band can pull a mark far out, and the centre too.", "The shares of the highest filled and the lowest empty state are means over any states that are degenerate with them. Those within 0.3 eV can differ, since a flatter band nearby can outweigh that state.", "The remaining notes are on the crystal's structure and ground state.", "The gap in r²SCAN is typically 20 to 30% too narrow, by our tests."], "caution": "Some of these results are doubtful; see the notes after them.", "structure": {"cell": {"a": 3.81, "c": 62.288}, "sites": [["Zn", "1a", 0, 0, 0], ["Zn", "1a", 0, 0, 0.1001], ["Zn", "1a", 0, 0, 0.2001], ["Zn", "1a", 0, 0, 0.3002], ["Zn", "1a", 0, 0, 0.5001], ["Zn", "1a", 0, 0, 0.6501], ["Zn", "1a", 0, 0, 0.8], ["Zn", "1b", "1/3", "2/3", 0.1501], ["Zn", "1b", "1/3", "2/3", 0.3501], ["Zn", "1b", "1/3", "2/3", 0.4502], ["Zn", "1b", "1/3", "2/3", 0.6001], ["Zn", "1b", "1/3", "2/3", 0.7001], ["Zn", "1b", "1/3", "2/3", 0.85], ["Zn", "1b", "1/3", "2/3", 0.9501], ["Zn", "1c", "2/3", "1/3", 0.05], ["Zn", "1c", "2/3", "1/3", 0.2501], ["Zn", "1c", "2/3", "1/3", 0.4002], ["Zn", "1c", "2/3", "1/3", 0.5501], ["Zn", "1c", "2/3", "1/3", 0.7501], ["Zn", "1c", "2/3", "1/3", 0.9], ["S", "1a", 0, 0, 0.0375], ["S", "1a", 0, 0, 0.1375], ["S", "1a", 0, 0, 0.2376], ["S", "1a", 0, 0, 0.3376], ["S", "1a", 0, 0, 0.5376], ["S", "1a", 0, 0, 0.6876], ["S", "1a", 0, 0, 0.8375], ["S", "1b", "1/3", "2/3", 0.1876], ["S", "1b", "1/3", "2/3", 0.3876], ["S", "1b", "1/3", "2/3", 0.4876], ["S", "1b", "1/3", "2/3", 0.6375], ["S", "1b", "1/3", "2/3", 0.7376], ["S", "1b", "1/3", "2/3", 0.8875], ["S", "1b", "1/3", "2/3", 0.9875], ["S", "1c", "2/3", "1/3", 0.0876], ["S", "1c", "2/3", "1/3", 0.2877], ["S", "1c", "2/3", "1/3", 0.4377], ["S", "1c", "2/3", "1/3", 0.5876], ["S", "1c", "2/3", "1/3", 0.7875], ["S", "1c", "2/3", "1/3", 0.9375]], "relaxed_in": "r²SCAN", "starting_structure": "a calculated one from the Materials Project"}, "values": {"filled_shells": {"Zn 3d": {"electrons_per_atom": 10.0, "centre_eV": -6.13, "lower_mark_eV": -6.5, "upper_mark_eV": -5.2}, "S 3p": {"electrons_per_atom": 5.2, "centre_eV": -2.63, "lower_mark_eV": -5.8, "upper_mark_eV": -0.8}}, "shares_within_0.3_eV_of_the_valence_band_top_percent": {"S 3p": 88, "Zn 3d": 10, "the rest": 2}, "shares_within_0.3_eV_of_the_conduction_band_bottom_percent": {"S 3p": 5, "the rest": 95}, "shares_of_the_highest_filled_state_percent": {"S 3p": 89, "Zn 3d": 10, "the rest": 1}, "shares_of_the_lowest_empty_state_percent": {"the rest": 100}}, "ground_state": {"method": "r²SCAN", "program": "our DFT code", "energy_above_hull_meV_per_atom": 0, "magnetic_order": "none"}, "notes_on_the_results": {"notes": ["The rest of the states lies in shells that aren't named, such as most elements' outer s, or in no orbital, as between the atoms. At the conduction-band bottom it is so large that the named shells are a poor description. Most metals' empty p shells aren't projected on, so their neighbours' counts and shares take in part of that weight."]}, "run_times": {"this_property": ["Our DFT code, r²SCAN single point with density of states (40 atoms, 192 k-points, 867-point k-mesh for the density of states): 5.5 min on 16 vCPUs (AMD EPYC)."]}}